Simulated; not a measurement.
{"formula": "Cs3Re3S4I4", "space_group": "Fm-3m", "property": "relaxed structure and formation energy", "method": {"name": "r²SCAN+rVV10", "program": "our DFT code", "known_error": "On compounds with a large volume per atom in our tests, it missed measured formation enthalpies by 0.06 eV per atom and volumes by 1.7% on average. Its competing phases and elements may have used one too. Put on one zero, their energies agreed within 0.13 meV per atom in nine of ten, but about one magnetic run in fifty ended in another state."}, "notes": ["A learned potential took the relaxation's first steps, and DFT finished it. No distortion of lower symmetry was looked for, except any that an order of spins or orbitals brings, so the crystal may be unstable against one.", "The values with spin–orbit coupling rest on a further run, with no atom moved. All the others leave it out. In our tests on six compounds, our DFT code and VASP differed by 0.01 eV per atom on average in the coupling's effect on the formation energy.", "The hull is built from a list of measured and predicted phases of these elements, in the same method. Most of those were relaxed by a learned potential and then loosely by DFT, which in a few left the potential's cell as it was.", "In our tests the cohesive energies of 22 transition metals missed by 0.4 eV per atom on average, and a compound carries its elements' errors in proportion.", "A label such as I1 counts that element's sites, in the structure's order.", "Our list of phases has no other structure of this formula, so none was compared.", "The gap in r²SCAN+rVV10 is typically 20 to 30% too narrow, by our tests.", "With spin–orbit coupling a gap in r²SCAN+rVV10 is usually too narrow, so it needn't be nearer the real one than the gap without."], "caution": "Some of these results are doubtful; see the notes after them.", "structure": {"cell": {"a": 15.795}, "sites": [["Cs", "24d", 0, 0.25, 0.25], ["Re", "24e", 0.1159, 0, 0], ["S", "32f", 0.1076, 0.1076, 0.1076], ["I", "8c", 0.25, 0.25, 0.25], ["I", "24e", 0.2928, 0, 0]], "relaxed_in": "r²SCAN+rVV10", "before_relaxation": {"source": "a measured one from the Crystallography Open Database", "space_group": "Fm-3m", "cell": {"a": 15.842}, "sites": [["Cs", "24d", 0, 0.25, 0.25], ["Re", "24e", 0.1164, 0, 0], ["S", "32f", 0.1073, 0.1073, 0.1073], ["I", "8c", 0.25, 0.25, 0.25], ["I", "24e", 0.2918, 0, 0]]}}, "values": {"formation_energy_eV_per_atom": -1.14, "energy_above_hull_meV_per_atom": 0, "cohesive_energy_eV_per_atom": 4.32, "band_gap_eV": 2.68, "gap_is_direct": false, "least_direct_gap_eV": 2.73, "density_g_per_cm3": 5.37, "volume_Å3_per_atom": 35.18, "magnetic_order": "none", "formation_energy_with_spin_orbit_eV_per_atom": -1.115, "band_gap_with_spin_orbit_eV": 2.38, "least_direct_gap_with_spin_orbit_eV": 2.45, "dimensions_of_bonding": 3, "is_polar": false, "nearest_neighbours_Å": {"Re–S": 2.41, "Re–I": 2.79, "Cs–S": 3.61, "S–I": 3.9}, "neighbours": {"Cs": "4 S at 3.61 Å and 6 I (2 at 3.95 and 4 at 4.01 Å)", "Re": "4 S at 2.41 Å, 4 Re at 2.59 Å and 1 I at 2.79 Å", "S": "3 Re at 2.41 Å and 3 Cs at 3.61 Å", "I1": "4 S at 3.90 Å and 6 Cs at 3.95 Å", "I2": "1 Re at 2.79 Å and 4 Cs at 4.01 Å"}, "lowest_mixture_of_other_formulas": [{"formula": "CsRe6S8I3", "space_group": "P2_1/c", "share_of_atoms": 0.643, "formation_energy_eV_per_atom": -0.737, "structure_is_by_analogy": true}, {"formula": "CsI", "space_group": "Pm-3m", "share_of_atoms": 0.357, "formation_energy_eV_per_atom": -1.802, "structure_is_from": "the Materials Project"}], "energy_above_that_mixture_meV_per_atom": -23}, "measured": ["Measured at an unlisted temperature: a = 15.842 Å (Long et al., Journal of the American Chemical Society 118, 4603, 1996; COD 4123935). The relaxed volume is 0.9% smaller. In the measured cell, the relaxed fractional coordinates put every atom within 0.02 Å of its measured place.", "Measured: volume 35.50 Å³/atom (diffraction)."], "notes_on_the_results": {"notes": ["Through its 4 S and 1 I, Re shares edges with 4 Re. That count leaves out Cs.", "The formation energy is relative to bcc Cs, hcp Re, orthorhombic S₈ and solid I₂.", "The relaxed crystal is itself among the listed phases, one from the Materials Project, and the Materials Project or the COD lists a sample in its space group.", "No moments survive from a start with parallel spins.", "The band gap is indirect, from Γ to L. The least direct gap lies at L.", "Its band edges weren't searched for again with spin–orbit coupling, so its gap with that may be too wide."]}, "run_times": {"relaxation_and_ground_state": ["Our DFT code, r²SCAN+rVV10 single point, 2 runs (28 atoms, 2×2×2 k-mesh): 18 s and 40 s (spin-polarised) on 4 vCPUs (AMD EPYC).", "Our DFT code, r²SCAN+rVV10 relaxation, 2 runs (28 atoms): 18 s (2×2×2 k-mesh, 7 steps) and 20 s (4×4×4 k-mesh, 2 steps) on 16 vCPUs (AMD EPYC).", "Our DFT code, r²SCAN+rVV10 single point with band energies, 2 runs (28 atoms, 2×2×2 k-mesh): 10 s (bands at 5 k-points) and 13 s (bands at 8 k-points) on 16 vCPUs (AMD EPYC).", "Our DFT code, r²SCAN+rVV10+SOC single point with band energies (28 atoms, 2×2×2 k-mesh, bands at 5 k-points): 27 s on 16 vCPUs (AMD EPYC).", "Together these used 27 vCPU-minutes."]}}